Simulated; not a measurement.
{"material": "A free film of polar orthorhombic (Pca2₁) ZrO2 with (100) faces, 2 layers of cations thick, at its crystal's own lattice, bare", "series": ["A free film of polar orthorhombic (Pca2₁) ZrO2 with (100) faces, at its crystal's own lattice, bare. What changes is the thickness.", "A free film of a compound in the phase polar orthorhombic (Pca2₁) with (100) faces, 2 layers of cations thick, at its crystal's own lattice, bare. What changes is the compound.", "A free film of ZrO2 with faces that come from the fluorite cube's {100}, 2 layers of cations thick, at its crystal's own lattice, bare. What changes is the phase and its face.", "A free film of polar orthorhombic (Pca2₁) ZrO2 with (100) faces, 2 layers of cations thick, bare. What changes is the strain.", "A free film of polar orthorhombic (Pca2₁) ZrO2 with (100) faces, 2 layers of cations thick, at its crystal's own lattice, with both faces ended alike. What changes is the ending."], "method": "Plane-wave PAW DFT in VASP 6.6.1, with static nuclei and a 600 eV cutoff, on a neutral periodic film of Zr4O8 with 14 Å of vacuum and a dipole correction. It was cut from the crystal's r²SCAN+rVV10 structure (indexed on a cell of 5.273, 5.062 and 5.085 Å at 90.0°, 90.0° and 90.0°), with a face of 5.062 × 5.085 Å at 90.0°. Energies are on a 2×2 k-mesh that is shifted off Γ. Levels are on a 2×2 one with Γ, which can miss a band's edge, and so are HSE06's energies, as differences from r²SCAN+rVV10's. One-shot HSE06 is HSE06's energy and levels on r²SCAN+rVV10's orbitals, without self-consistency. There is no vibrational energy, substrate or electrode. The learned potential PET-MAD, with an electrostatic term of ours, relaxed 157 arrangements of a face on 1 cut between the layers of cations, with the inside held, and then 16 whole films. It also relaxed 10 starts made from the forms that like films take at another thickness or strain, in a smaller cell or in a like compound. With steps from PET-MAD, r²SCAN+rVV10 relaxed 4 structures, and this is the lowest. The others ended +0.00, +2.08 and +2.08 eV from it. One that only DFT keeps may have little or no barrier against leaving its phase. No larger cell was searched, and no other phase unless this film or a like one fell into it. Every atom was free, with no symmetry. The other functionals' values are single points on that structure and on its crystal's. By our own marks, a film keeps its phase if at most a twentieth of its middle layers' bonds break, as few are new, and as vectors they lie within 0.35 Å of the crystal's on average. A bond that moves by over 1.2 Å counts as broken.", "known_errors": ["r²SCAN+rVV10's bare surface energies, as means over Wulff shapes, against 17 measured on oxides, nearly all by calorimetry on powders: 28% off on average (our mark is 25%), and 7 are too large in size; the changes between them are 79% off (mark 50%), and 37 of 49 go the right way. This missed our marks. The measurements disagree too: monoclinic ZrO2 has 3.45 J/m² by its heat of solution (Radha et al., 2009), and 1.93 by that of adsorbing water (Drazin and Castro, 2015).", "r²SCAN+rVV10's shifts of the outer atoms, against 18 from diffraction on TiO2, Al2O3, MgO and ZnO: 64% off on average (our mark is 40%), and 12 are too large in size; 16 of 18 have the right sign. This missed our marks.", "The crystals' ionisation energies in HSE06, one-shot or self-consistent, against 9 from photoemission on oxides and GaN: 7% off on average (our mark is 10%), and 3 are too large in size; the changes between them are 71% off (mark 50%), and 24 of 27 go the right way. This missed our marks.", "A search with twice the effort, from another seed, found a lower form, by over 0.02 J/m², in 0 of 40 bare films that keep their phase. The largest gain was 0.00 J/m², or 0% of their mean surface energy.", "The records give the forms so found, but a film with no such start may have missed as much.", "In PBEsol, Quantum ESPRESSO's energies for each area differ from VASP's by 1.1% on average, in 82 of our bare films.", "On average over the 319 of our bare ZrO2 films that had both, one-shot HSE06 differs from self-consistent HSE06 by 0.2% in the energy for each area, +0.05 eV (+0.6%) in the ionisation energy and +0.12 eV (+2.4%) in the gap."], "doubts": ["Some of these results are doubtful; see the notes after them."], "thickness_at_the_crystal's_density_nm": 0.53, "r²SCAN+rVV10_phase": "Of the 14 bonds that its middle has as cut, it has broken 0, and it has made 0 new. As vectors they lie 0.53 Å from the crystal's. The coordination there is 4.3. So it has left its phase, as it was cut.", "energies": {"about": "The film's energy over that of its crystal, for the area of its two faces, so it's their mean.", "excess_energy_J_per_m2": {"r²SCAN+rVV10": 1.559, "r²SCAN": 1.328, "PBEsol": 1.279, "LDA": 1.548, "one-shot HSE06": 1.202, "HSE06": 1.203, "spread_as_percent_of_the_main_value": 23}, "the_compound's_usual_phase": "monoclinic (P2₁/c)", "the_film's_energy_over_that_phase's_crystal_meV_per_cation": {"r²SCAN+rVV10": 1287.3, "r²SCAN": 1116.4, "PBEsol": 1079.8, "LDA": 1283.8, "one-shot HSE06": 1027.8, "HSE06": 1029.2}, "its_own_crystal's_part_of_that_meV_per_cation": {"r²SCAN+rVV10": 34.8, "r²SCAN": 50.0, "PBEsol": 52.3, "LDA": 40.1, "one-shot HSE06": 62.4, "HSE06": 62.7}}, "r²SCAN+rVV10_stress": {"about": "The film's stress beyond its crystal's, as the mean of its two faces. It's positive where a face would shrink, and x is along the cell's first axis.", "excess_stress_N_per_m": {"xx": 1.24, "yy": 1.42, "xy": -5.74}}, "levels_eV": {"the_top's_vacuum_over_the_bottom's": {"r²SCAN+rVV10": 0.0, "r²SCAN": 0.0, "PBEsol": 0.0, "LDA": 0.0, "HSE06": 0.0}, "about_the_edges": "Against the vacuum beside each face. The film's own edges are its last filled and first empty levels, wherever in the film they lie.", "the_film's_own_edges": {"r²SCAN+rVV10": {"top": {"ionisation_energy": 7.64, "electron_affinity": 3.46}, "bottom": {"ionisation_energy": 7.64, "electron_affinity": 3.46}, "gap": 4.18}, "one-shot HSE06": {"top": {"ionisation_energy": 8.41, "electron_affinity": 3.02}, "bottom": {"ionisation_energy": 8.41, "electron_affinity": 3.02}, "gap": 5.39}, "HSE06": {"top": {"ionisation_energy": 8.37, "electron_affinity": 3.09}, "bottom": {"ionisation_energy": 8.37, "electron_affinity": 3.09}, "gap": 5.28}}}, "r²SCAN+rVV10_structure": {"about": "Coordinations are Hoppe's effective ones, with their weighted bond lengths. An anion's charge is Bader's, with its hydrogens'. A face's anions are those down to 1.2 Å under its outer layer of cations.", "space_group_within_0.05_A": "Pmmn", "its_cut_leaves_two_like_faces": true, "the_crystal": {"coordination": 6.8, "bond_A": 2.148, "bader_charge_e": 2.68, "anions": ["4 O on 3 cations at 2.12 Å, -1.33 e", "4 O on 4 cations at 2.19 Å, -1.35 e"]}, "layers_of_cations_from_the_top": {"coordination": [4.3, 4.3], "bond_A": [2.025, 2.025], "bader_charge_e": [2.6, 2.6]}, "spacings_between_them_A": [2.673], "their_changes_from_the_crystal's_percent": [1.4], "each_face's_anions_and_any_foreign_ones_inside": {"top": ["4 O on 2 cations at 2.01 Å, -1.30 e"], "bottom": ["4 O on 2 cations at 2.01 Å, -1.30 e"]}, "cell_A": [[5.062, 0.0, 0.0], [0.0, 5.085, 0.0], [0.0, 0.0, 18.5]], "fractional_positions": {"O": "0.4773 0.0217 0.6220; 0.9776 0.5228 0.6220; 0.9770 0.0234 0.5239; 0.4779 0.5210 0.5239; 0.4776 0.0211 0.4761; 0.9772 0.5232 0.4761; 0.9774 0.0227 0.3780; 0.4774 0.5216 0.3780", "Zr": "0.2274 0.2722 0.5724; 0.7273 0.7723 0.5721; 0.7274 0.2722 0.4280; 0.2274 0.7722 0.4275"}}, "notes_on_the_results": {"doubts": ["This film has left the phase that it was cut from, so its values are those of what it became, and its energy for each area isn't that phase's surface energy. "]}, "run_times": ["a crystal's r²SCAN+rVV10 relaxation in VASP, with steps from PET-MAD, 10 runs (12 to 24 atoms): 274 to 1,537 s each on 16 vCPUs (AMD EPYC, Intel Xeon).", "a search of the faces with the learned potential PET-MAD, 2 runs (12 atoms): 55 to 146 s each on 16 vCPUs (Intel Xeon).", "a film's r²SCAN+rVV10 relaxation in VASP, with steps from PET-MAD, 4 runs (12 atoms): 137 to 729 s each on 8 vCPUs (AMD EPYC, Intel Xeon).", "relaxations with the learned potential PET-MAD, 2 runs (12 atoms): 23 to 29 s each on 8 vCPUs (AMD EPYC, Intel Xeon).", "a film's single points in VASP, in r²SCAN+rVV10, r²SCAN, PBEsol and the LDA, with Bader's charges by critic2 (12 atoms): 271 s on 8 vCPUs (AMD EPYC).", "a film's one-shot HSE06 single point in VASP, after one in r²SCAN+rVV10 (12 atoms): 106 s on 16 vCPUs (AMD EPYC).", "a film's HSE06 single point in VASP, after one in r²SCAN+rVV10 (12 atoms): 326 s on 16 vCPUs (AMD EPYC).", "a crystal's single points in VASP, in r²SCAN+rVV10, r²SCAN, PBEsol and the LDA, with Bader's charges by critic2 (12 atoms): 202 s on 8 vCPUs (AMD EPYC).", "a crystal's one-shot HSE06 single point in VASP, after one in r²SCAN+rVV10, 3 runs (12 atoms): 118 to 197 s each on 8 vCPUs (AMD EPYC).", "a crystal's HSE06 single point in VASP, after one in r²SCAN+rVV10 (12 atoms): 620 s on 16 vCPUs (AMD EPYC).", "a crystal's single points in VASP, in r²SCAN+rVV10, r²SCAN, PBEsol and the LDA, with Bader's charges by critic2, 2 runs (12 atoms): 179 to 240 s each on 16 vCPUs (AMD EPYC).", "a crystal's HSE06 single point in VASP, after one in r²SCAN+rVV10, 2 runs (12 atoms): 1,148 to 1,197 s each on 32 vCPUs (AMD EPYC).", "a crystal's r²SCAN+rVV10 relaxation in VASP, with steps from PET-MAD, 2 runs (12 atoms): 330 to 446 s each on 8 vCPUs (Intel Xeon)."]}